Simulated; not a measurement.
{"formula": "Y2FeNi", "space_group": "Amm2", "property": "magnetic ground state among collinear orders", "method": {"name": "r²SCAN", "program": "dft", "known_error": "On metals of V to Ni other than oxides and halides in our tests, it told rightly whether a magnet has a net moment or is an antiferromagnet in 82 of 96, made strong magnets' net moments 14% too large on average, and gave moments to 13 of 22 that have no magnetic order. Its competing phases and elements may have used any of our builds. Put on one zero, their energies agreed within 0.13 meV per atom in nine of ten, but about one magnetic run in fifty ended in another state."}, "notes": ["The moments are spins alone, and a site's is that within a sphere whose radius is about 0.4 of its atom's shortest bond.", "A label such as Y1 counts that element's sites, in the structure's order.", "r²SCAN puts the magnetic metals Cr, Fe and Co too low in energy beside many of their compounds, so one that has been made can seem unstable, most of all where that element is among its competing phases.", "Plain r²SCAN's moments in the antiferromagnetic metals that we tested were about right where the measured ones are large, but 1 to 2 μB too high where those are about 2 μB or less. Plain r²SCAN also gives moments, small or large, to many metals that have no magnetic order."], "caution": "Some of these results are doubtful; see the notes after them.", "values": {"magnetic_order": "antiferromagnetic", "kind_of_order_is_decided_in_this_method": true, "net_moment_μB_per_formula_unit": 0.0, "site_moments_μB": {"Y1": [0.08, -0.08], "Y2": [0.28, -0.28], "Fe": [2.66, -2.66], "Ni": [0.47, -0.47]}, "list_of_orders": [{"order": "the ground state's order (spins opposed in none of the Fe–Fe pairs at 3.89 Å, none at 4.09 Å and all at 5.74 Å)", "energy_meV_per_magnetic_atom": -74}, {"order": "spins opposed in none of the Fe–Fe pairs at 3.89 Å, half at 4.09 Å and 3/4 at 5.74 Å", "energy_meV_per_magnetic_atom": -66}, {"order": "spins opposed in none of the Fe–Fe pairs at 3.89 Å, all at 4.09 Å and half at 5.74 Å", "energy_meV_per_magnetic_atom": -56}, {"order": "parallel spins", "energy_meV_per_magnetic_atom": 0}, {"order": "spins opposed in all of the Fe–Fe pairs at 3.89 Å, none at 4.09 Å and all at 5.74 Å", "energy_meV_per_magnetic_atom": 110}]}, "structure": {"cell": {"a": 3.917, "b": 4.09, "c": 10.647}, "sites": [["Y", "2a", 0, 0, 0], ["Y", "2b", 0.5, 0, 0.2902], ["Fe", "2a", 0, 0, 0.7014], ["Ni", "2b", 0.5, 0, 0.5842]], "relaxed_in": "r²SCAN", "starting_structure": "a calculated one from the Alexandria database"}, "ground_state": {"method": "r²SCAN", "program": "dft", "energy_above_hull_meV_per_atom": 85}, "notes_on_the_results": {"notes": ["By their coarse meshes of k-points, the list's energies can be several meV off.", "Spins are parallel out to 5.66 Å, and opposed in all of the Fe–Fe pairs at 5.70 Å and in all at 6.92 Å. The spins form alternating (001) layers, 5.3 Å apart.", "This is the lowest state found from nine collinear starts. The list's distances and energies, per Fe, are from rougher runs with fewer k-points, on the structure relaxed from parallel spins. With the two compared states relaxed and with the full k-points, this state lies 73 meV per Fe below parallel spins. The list leaves out further states, from +117 up."]}}